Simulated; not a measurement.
{"formula": "PdRhTeO6", "space_group": "P-31c", "property": "magnetic ground state among collinear orders", "method": {"name": "r²SCAN", "program": "dft", "known_error": "On oxides and halides that come out as metals without a U in our tests, it told rightly whether a magnet has a net moment or is an antiferromagnet in 25 of 44, and gave moments to 32 of 38 that have no magnetic order. Its competing phases and elements may have used any of our builds. Put on one zero, their energies agreed within 0.13 meV per atom in nine of ten, but about one magnetic run in fifty ended in another state."}, "notes": ["The moments are spins alone, and a site's is that within a sphere whose radius is about 0.4 of its atom's shortest bond.", "The values with spin–orbit coupling rest on a further run, with no atom moved and the spins started along c. All the others leave it out.", "Without a U, r²SCAN can turn an insulating oxide or halide with moments into a metal.", "r²SCAN can give a metal moments that are too large, or that the real one lacks, and can choose the wrong order."], "caution": "Some of these results are doubtful; see the notes after them.", "values": {"magnetic_order": "antiferromagnetic", "kind_of_order_is_decided_in_this_method": true, "net_moment_μB_per_formula_unit": 0.0, "site_moments_μB": {"Pd": [0.7, -0.7], "O": [0.03, -0.03]}, "with_spin_orbit": {"sizes_of_spin_moments_μB": {"Pd": 0.69}}, "without_it_on_the_same_k_points": {"sizes_of_spin_moments_μB": {"Pd": 0.69}}, "list_of_orders": [{"order": "parallel spins (0.9 μB on Pd)", "energy_meV_per_magnetic_atom": 0}, {"order": "the ground state's order (spins opposed in all of the Pd–Pd pairs at 4.48 Å and 2/3 at 5.14 Å)", "energy_meV_per_magnetic_atom": 18.2}, {"order": "spins opposed in none of the Pd–Pd pairs at 4.48 Å and 2/3 at 5.14 Å (0.8 μB on Pd)", "energy_meV_per_magnetic_atom": 24}, {"order": "spins opposed in all of the Pd–Pd pairs at 4.48 Å and none at 5.14 Å", "energy_meV_per_magnetic_atom": 58}]}, "structure": {"cell": {"a": 5.134, "c": 8.926}, "sites": [["Pd", "2b", 0, 0, 0], ["Rh", "2c", "1/3", "2/3", 0.25], ["Te", "2d", "2/3", "1/3", 0.25], ["O", "12i", 0.0071, 0.3586, 0.6299]], "relaxed_in": "r²SCAN", "starting_structure": "a calculated one from the Alexandria database"}, "ground_state": {"method": "r²SCAN", "program": "dft", "energy_above_hull_meV_per_atom": 53}, "notes_on_the_results": {"notes": ["By their coarse meshes of k-points, the list's energies can be several meV off.", "Spins are opposed in all of the Pd–Pd pairs at 4.46 Å and in 2/3 at 5.13 Å. The spins form alternating (102) layers, 3.1 Å apart.", "This is the lowest state found from 12 collinear starts. The list's distances and energies, per Pd, are from rougher runs with fewer k-points, on the structure relaxed from parallel spins. With the two compared states relaxed and with the full k-points, this state lies 9.3 meV per Pd below parallel spins. The list leaves out the state without moments, which lies at +126.", "In its magnetic order, a distortion strains the crystal by up to 2.8% and shifts atoms by up to 0.05 Å, which is averaged out in the structure that is given. Before that averaging, Pd has 6 O (2 at 2.09, 2 at 2.13 and 2 at 2.26 Å)."]}}